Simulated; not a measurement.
{"step": "Ir(cod)(Cp)* + O* → Ir(cod)* + cyclo[CH(O)CHCHCHCH]*", "abbreviations": {"cod": "1,5-cyclooctadiene, C8H12", "Cp": "cyclopentadienyl, C5H5"}, "face": "Ir(211)", "about": "Part of a network of reactions for the thermal atomic layer deposition of Ir on itself. The slab was cut from the crystal at rev-vdW-DF2's lattice (a = 3.859 Å), and is 8.5 Å thick, with its lowest 50% of atoms held. It has (111) terraces three atoms wide, between (100) steps. In rev-vdW-DF2's tests of this slab with Cl, CO and an adatom, a finer k-mesh than the energies' moved an energy of adsorption by up to 0.008 eV (0.4%), a wider cell (where the site was the same) by 0.009 eV (0.5%), and more held layers by 0.02 eV (1.2%), where the percentages are of those energies' mean size.", "method": "Plane-wave PAW DFT in our DFT code. rev-vdW-DF2 made the structures and vibrations, from starts that learned potentials proposed, and r²SCAN+rVV10, optB88-vdW and RPBE are single points on those structures. optB88-vdW is close kin to rev-vdW-DF2, so their agreement shows little, and RPBE has no dispersion, so it binds large fragments too weakly. A star marks what is adsorbed. Each fragment is alone in its cell on a clean face, where a film that grows is crowded and rough. Energies are electronic, with no zero-point energy unless they say so. The slab is Ir120, with its lowest 60 atoms held, in a cell of 1.82 nm² by 30 Å, with a dipole correction. Its k-mesh is 2×2 shifted for structures and 2×2 shifted for energies, which are extrapolated from a Gaussian smearing of 0.2 eV. Each energy had a search for lower electronic states. rev-vdW-DF2's also tested for a magnet, and the other methods have spin only where it found one. Wavenumbers are with the slab held still, so by the reduced mass the stretch of a bond to one of its atoms is too low, by up to about half where that atom is much the lighter. Reactants and products are each at their lowest found, and apart, from runs that aren't among those timed here. For a metal complex that any cycle doses, a whole silane, H2, O2, O3 and N2O, that is only among the forms in which it lands from the gas. Atoms count as bonded within 1.22 times the sum of their covalent radii plus 0.1 Å, and hollows of different stacking aren't told apart.", "search": "The learned potential PET-MAD began 64 scans, and refined the lowest. Another learned potential climbed from 32 copies of the lowest tops. A second search began from a low pose of Ir(cod)(Cp)* that DFT had relaxed. DFT tried 6 of the lowest paths, and a lower one may exist. Moves between sites and conformers are taken to be faster than the step. One calculator jumped between all these structures, which is the likely cause of any warning on its trajectory's energy.", "known_errors": ["Against 15 barriers of small molecules on Ru, Rh, Ir and NiAl, derived from measurements (three are those of functionals that match molecular beams, one of them RPBE), the mean absolute error was 0.41 eV (46% of the mean size) in rev-vdW-DF2, 0.50 (55%) in r²SCAN+rVV10, 0.35 (39%) in optB88-vdW and 0.16 (18%) in RPBE. On average rev-vdW-DF2 put the 7 from the gas 0.56 eV (77%) too low, the 5 splittings on the surface 0.29 eV (31%) too low and the 3 recombinations 0.28 eV (22%) too high. In rev-vdW-DF2, 29 differences between them of over 0.2 eV (0.87 on average) were 58% off, and 86% had the right sign. So rev-vdW-DF2 missed our pass mark (0.2 eV and 25%, with differences under 50% off and 85% right in sign). RPBE met it. Trends between faces are barely tested. No measured case had a halogen, a precursor or a large ligand, or was on Mo or a silicide.", "In all 26 whole reactions that were checked against tabulated enthalpies (of metal halides, carbonyls and RuO₄), all four methods put the way from the gaseous precursor to the film too far uphill, by a mean 1.6 to 1.9 eV a molecule (47% to 57% of the mean size). Their spread doesn't show this error, and how it's shared among the steps is unknown.", "A random 162 steps were searched again on PET-MAD alone, about three times as hard and from another seed. In rev-vdW-DF2 its top was over 0.1 eV lower (about 14% of a typical barrier) in 24, and that much higher in 11. Only 10 of the lower ones were converged saddles that lead to the products, and those were at most 0.5 eV lower.", "As a test of the program alone, VASP made r²SCAN+rVV10 single points on the same structures for 1099 steps of smaller fragments without spin. Its barriers differed from our DFT code's by a mean 0.004 eV (0.6% of their mean size), and by at most 0.03."], "outcome": "The top is a saddle that was converged on DFT's forces, with a negative curvature along its mode. DFT relaxations from its two sides gave the structures before and after it. Those could stop at 0.05 eV/Å, so either may be a shelf and no true minimum. It's the highest point of a path of several stages, not all of which DFT followed.", "reaction_energy_eV": {"rev-vdW-DF2": -0.76, "r²SCAN+rVV10": -0.79, "optB88-vdW": -0.84, "RPBE": -1.5, "range": "0.74 eV, 76% of their mean size (0.08 eV without RPBE)", "signs": "agree"}, "in_rev-vdW-DF2": {"apart": {"Ir(cod)(Cp)*": "Ir to 5 Ir; C to 1 Ir (×5)", "O*": "O to 2 Ir", "Ir(cod)*": "Ir to 5 Ir", "cyclo[CH(O)CHCHCHCH]*": "O to 1 Ir; C to 1 Ir (×4)"}, "along_the_path": {"before": {"eV_against_the_top_on_the_structures_mesh": -1.22, "parting_Ir1–C30_Å": 2.19, "forming_C22–O32_Å": 1.48, "bonded": "Ir to 3 Ir; C to 2 Ir; H to 1 Ir; C to 1 Ir (×2); O to 2 Ir"}, "top": {"eV_against_the_top_on_the_structures_mesh": 0.0, "parting_Ir1–C30_Å": 3.4, "forming_C22–O32_Å": 1.48, "bonded": "Ir to 2 Ir; C to 2 Ir; C to 1 Ir (×2); O to 2 Ir"}, "after": {"eV_against_the_top_on_the_structures_mesh": -1.66, "parting_Ir1–C30_Å": 4.86, "forming_C22–O32_Å": 1.49, "bonded": "Ir to 5 Ir; C to 1 Ir (×3); O to 2 Ir"}}, "at_the_top": {"bonds_to_the_slab_Å": {"Ir1–Ir(s)": [2.54, 2.56], "C2–Ir(s)": [2.24, 2.38], "C24–Ir(s)": [2.09], "C26–Ir(s)": [2.23], "O32–Ir(s)": [2.1, 2.14]}, "own_bonds_Å": {"C2–H3": 1.16, "Ir1–C4": 2.1, "C2–C4": 1.52, "C4–C6": 1.54, "C6–C9": 1.54, "Ir1–C12": 2.15, "C9–C12": 1.52, "Ir1–C14": 2.11, "C12–C14": 1.43, "C14–C16": 1.5, "C2–C19": 1.53, "C16–C19": 1.53, "C22–C24": 1.54, "C24–C26": 1.52, "C26–C28": 1.47, "C22–C30": 1.5, "C28–C30": 1.35, "C22–O32": 1.48}, "bader_charge_e": -0.48, "bader_charges_e": {"Ir1": 0.28, "C2": -0.2, "C4": -0.05, "C6": 0.04, "C9": 0.06, "C12": -0.11, "C14": -0.09, "C16": 0.03, "C19": 0.04, "C22": 0.41, "C24": -0.11, "C26": -0.1, "C28": -0.02, "C30": -0.05, "O32": -0.89}, "work_function_eV": {"clean": 5.53, "with_it": 4.54}, "d_band_centre_of_the_bonded_atoms_when_clean_eV": -2.04, "largest_move_of_a_slab_atom_Å": 0.22}}, "notes": ["Whatever has over nine atoms other than H is in a wider cell than the rest. Each energy is taken against its own cell's clean slab."], "doubts": ["Some of these results are doubtful; see the notes after them."], "notes_on_the_results": {"doubts": ["Ir(cod)(Cp)* has a ring that lies on the slab, and holds its Ir by only one carbon, so it's well on the way to splitting."]}, "run_times": ["a search for a fragment's poses with the learned potential PET-MAD (151 atoms): 768 s on 16 vCPUs (AMD EPYC).", "a search for a step's saddles with the learned potential PET-MAD, 2 runs (152 atoms): 6,880 to 7,636 s each on 16 vCPUs (AMD EPYC, Intel Xeon).", "rev-vdW-DF2 search for a saddle and its ends in our DFT code, with the learned potential PET-MAD choosing the steps, 2 runs (152 atoms): 4,534 to 22,845 s each on 16 vCPUs (AMD EPYC).", "rev-vdW-DF2 relaxation of a slab in our DFT code (120 atoms): 117 s on 16 vCPUs (AMD EPYC).", "rev-vdW-DF2 single point on a slab in our DFT code, with a search for lower electronic states, 3 runs (120 to 152 atoms): 68 to 645 s each on 16 vCPUs (AMD EPYC).", "r²SCAN+rVV10 single point on a slab in our DFT code, with a search for lower electronic states, 2 runs (120 to 152 atoms): 256 to 695 s each on 16 vCPUs (AMD EPYC, Intel Xeon).", "optB88-vdW single point on a slab in our DFT code, with a search for lower electronic states, 2 runs (120 to 152 atoms): 85 to 260 s each on 16 vCPUs (AMD EPYC, Intel Xeon).", "RPBE single point on a slab in our DFT code, with a search for lower electronic states, 2 runs (120 to 152 atoms): 68 to 80 s each on 16 vCPUs (AMD EPYC).", "searches for saddles and their ends with a learned potential, and not DFT (152 atoms): 47 s on one shared H100.", "rev-vdW-DF2 relaxation of a held top in our DFT code, with the learned potential PET-MAD choosing the steps (152 atoms): 388 s on 16 vCPUs (AMD EPYC).", "rev-vdW-DF2 force constants of an adsorbate by finite differences in our DFT code, 6 runs (152 atoms): 1,459 to 5,538 s each on 16 vCPUs (AMD EPYC, Intel Xeon)."]}